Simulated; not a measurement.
{"formula": "CuAl2CrTi2S8", "space_group": "Cm", "property": "electronic permittivity and Born charges", "method": {"name": "HSE06 perturbation theory, with the ions held, on the structure from r²SCAN, in its magnetic order and averaged over that order's domains", "program": "dft", "known_error": "In our tests of HSE06 on 15 magnetic insulators, beside four in which it gave no value or didn't finish, the electronic permittivity was typically 6% from the measured one, and no crystal's mean error was much over 10%, except in two compounds of Eu, whose values were 20 and 51% too high."}, "notes": ["HSE06, or a U, can also open a gap in a crystal that is really a metal, and an insulator's response then doesn't apply to it.", "The indices and the reflectance, at normal incidence, hold well below the gap and above the vibrations, and the polarisability is by Clausius and Mossotti's relation. A single permittivity is a mean over directions, and the single index and the reflectance follow from the mean electronic permittivity. The principal indices are listed lowest first, and the birefringence is their spread.", "Tensors have x along a and y in the plane of a and b, and a Born tensor is that of the atom at its site's listed position, with a row for each direction of the field. An element's sites are numbered in the structure's order.", "The structure's stability wasn't tested in HSE06.", "The remaining notes are on the crystal's structure and ground state.", "r²SCAN can give a metal moments that are too large, or that the real one lacks, and can choose the wrong order."], "caution": "Some of these results are doubtful; see the notes after them.", "values": {"electronic_permittivity": 7.81, "refractive_index": 2.79, "principal_refractive_indices": [2.74, 2.789, 2.852], "birefringence": 0.112, "reflectance_below_the_gap": 0.224, "electronic_polarisability_Å3_per_formula_unit": 41.6, "electronic_permittivity_tensor": [[7.75, 0, -0.09], [0, 8.13, 0], [-0.09, 0, 7.54]], "born_charges_e": [{"site": "Cu", "mean": 0.71, "tensor": [[0.69, 0, -0.04], [0, 0.77, 0], [-0.03, 0, 0.66]]}, {"site": "Al1", "mean": 2.9, "tensor": [[2.77, 0, 0.23], [0, 2.67, 0], [0.16, 0, 3.26]]}, {"site": "Al2", "mean": 3.08, "tensor": [[2.52, 0, -0.04], [0, 2.38, 0], [0.01, 0, 4.33]]}, {"site": "Cr", "mean": 2.18, "tensor": [[3.12, 0, -0.49], [0, 1.72, 0], [-0.5, 0, 1.7]]}, {"site": "Ti", "mean": 2.84, "tensor": [[3.25, -0.51, 0.14], [-0.35, 2.74, -0.15], [0.19, -0.44, 2.54]]}, {"site": "S1", "mean": -2.07, "tensor": [[-2.47, 0, 0.17], [0, -1.82, 0], [0.15, 0, -1.93]]}, {"site": "S2", "mean": -2.0, "tensor": [[-1.95, 0, -0.3], [0, -1.74, 0], [-0.11, 0, -2.3]]}, {"site": "S3", "mean": -1.63, "tensor": [[-1.32, 0, 0.34], [0, -1.47, 0], [-0.14, 0, -2.09]]}, {"site": "S4", "mean": -1.42, "tensor": [[-2.01, 0, 0.05], [0, -1.22, 0], [0.19, 0, -1.03]]}, {"site": "S5", "mean": -2.07, "tensor": [[-2.02, 0.11, -0.09], [0.16, -2.18, 0.23], [-0.12, 0.24, -2.0]]}, {"site": "S6", "mean": -1.65, "tensor": [[-1.9, 0.29, -0.01], [0.01, -1.21, -0.34], [0.07, 0.01, -1.84]]}]}, "structure": {"cell": {"a": 12.232, "b": 6.979, "c": 7.165, "beta": 124.82}, "sites": [["Cu", "2a", 0, 0, 0], ["Al", "2a", 0.2568, 0, 0.7612], ["Al", "2a", 0.6233, 0, 0.8801], ["Cr", "2a", 0.6273, 0, 0.3699], ["Ti", "4b", 0.3657, 0.2808, 0.3686], ["S", "2a", 0.3811, 0, 0.6169], ["S", "2a", 0.3822, 0, 0.1485], ["S", "2a", 0.8608, 0, 0.1102], ["S", "2a", 0.8636, 0, 0.6192], ["S", "4b", 0.1174, 0.2619, 0.6189], ["S", "4b", 0.1265, 0.2668, 0.1263]], "relaxed_in": "r²SCAN", "starting_structure": "a calculated one from the Materials Project"}, "ground_state": {"method": "r²SCAN", "program": "dft", "energy_above_hull_meV_per_atom": 28, "magnetic_order": "antiferromagnetic"}, "notes_on_the_results": {"notes": ["The crystal has no gap in r²SCAN, and a separate run found one of 1.18 eV in HSE06.", "Where the gap without exact exchange is narrow or closed, as it is here, HSE06's electronic permittivity can be far off.", "The remaining notes are on the crystal's structure and ground state.", "The ground state's bands, in r²SCAN, touch or overlap only slightly, and that functional can close a real gap."]}, "run_times": {"this_property": ["HSE06 single point (28 atoms, 18 k-points, spin-polarised): 1.7 min on 16 vCPUs (Intel Xeon).", "HSE06 DFPT permittivity and Born charges with their ground state (28 atoms, 18 k-points, further k-points of its own for the field's response, spin-polarised): 77 min on 32 vCPUs (Intel Xeon).", "Together these used 41 vCPU-hours."]}}